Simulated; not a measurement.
{"formula": "LiNb3Cl8", "space_group": "Cmce", "property": "spin–orbit splittings at the band edges", "method": {"name": "r²SCAN with spin–orbit coupling", "program": "dft", "known_error": "In our tests on 11 semiconductors with no atom heavier than tellurium, r²SCAN's split-off energies were typically 5% under the measured ones (in Carrier and Wei, arXiv:cond-mat/0403409), while its gaps are usually too narrow, and its spin splittings have had only one test against measurement (Sakano et al., arXiv:1205.3005)."}, "notes": ["The bands, and so the gap, were made self-consistent with spin–orbit coupling, with no atom moved.", "The crystal has an inversion, which with time reversal keeps every level twofold, so no band's spins are split.", "Coordinates of k are in the reciprocal axes of the conventional cell."], "structure": {"cell": {"a": 12.882, "b": 13.299, "c": 13.506}, "sites": [["Li", "8f", 0, 0.0815, 0.0862], ["Nb", "8d", 0.3396, 0, 0], ["Nb", "8f", 0, 0.0907, 0.3776], ["Nb", "8f", 0, 0.1246, 0.5898], ["Cl", "8d", 0.1343, 0, 0], ["Cl", "8f", 0, 0.0406, 0.7527], ["Cl", "8f", 0, 0.2061, 0.207], ["Cl", "8f", 0, 0.2438, 0.96], ["Cl", "16g", 0.1876, 0.1094, 0.3566], ["Cl", "16g", 0.188, 0.147, 0.6072]], "relaxed_in": "r²SCAN", "starting_structure": "a calculated one from the Materials Project"}, "values": {"r²SCAN_gap_without_the_coupling_eV": 1.01, "r²SCAN_gap_with_the_coupling_eV": 1.0, "valence_top_at": "Γ", "conduction_bottom_at": "near k = (0.17, 0, 0)", "valence_spin_splitting_meV": 0, "valence_spin_splitting_coefficient_α_eV_Å": 0, "conduction_spin_splitting_meV": 0, "conduction_spin_splitting_coefficient_α_eV_Å": 0}, "ground_state": {"method": "r²SCAN", "program": "dft", "energy_above_hull_meV_per_atom": 0, "magnetic_order": "none"}, "notes_on_the_results": {"notes": ["Without the coupling, neither edge is a threefold level that lies clear of the other bands, so no split-off energy is given.", "The remaining notes are on the crystal's structure and ground state.", "At its size, the gap in r²SCAN is typically 20 to 40% too narrow, by our tests, and can be under half the real one."]}, "run_times": {"this_property": ["r²SCAN+SOC single point with band energies (48 atoms, 8 k-points, with a search for the band edges over many further k-points): 48 s on 16 vCPUs (AMD EPYC)."]}}